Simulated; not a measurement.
{"formula": "Ca2GeO4", "space_group": "Pnma", "property": "point defect", "of": {"defect": "Ca vacancy", "site": ["Ca", "4a", 0, 0, 0]}, "method": {"name": "r²SCAN supercell at one k-point, searched from several starting structures in PBEsol, corrected for its size, and set against HSE06's band edges, with the energies of the states that are stable or nearly so from a larger supercell of 280 atoms", "program": "VASP 6.6.1, with our DFT code for the band edges and the permittivity, and pydefect 0.10.1 for the correction", "known_error": "This sort of defect wasn't checked systematically, but donors' levels deeper than 0.1 eV were 0.4 eV from measured ones on average, and anion vacancies' 0.6 eV, and localised holes were up to 0.8 eV too deep; formation energies were 0.5 eV off for Schottky and Frenkel pairs, nearly all in halides, and a like calculation of neutral oxygen vacancies was 0.8 eV off; those tests had no larger supercell."}, "notes": ["At a charge of 0 or above, the vacancy's holes can bond the anions around it in many ways. So further starting structures brought those anions together, or moved one towards the empty site. The most promising new structures, if any, were also relaxed in r²SCAN, and count where it finds them clearly lower. A still lower one isn't ruled out.", "The remaining notes are on the crystal's structure and ground state.", "The gap in r²SCAN is typically 20 to 30% too narrow, by our tests."], "caution": "Some of these results are doubtful; see the notes after them.", "structure": {"cell": {"a": 11.388, "b": 6.778, "c": 5.238}, "sites": [["Ca", "4a", 0, 0, 0], ["Ca", "4c", 0.2204, 0.25, 0.4922], ["Ge", "4c", 0.4039, 0.25, 0.9303], ["O", "4c", 0.0461, 0.25, 0.7124], ["O", "4c", 0.4072, 0.25, 0.2634], ["O", "8d", 0.1637, 0.5438, 0.2837]], "relaxed_in": "r²SCAN", "starting_structure": "a measured one from the Crystallography Open Database"}, "values": {"host_band_gap_eV": 5.46, "stable_charges": [2, 1, -1, -2], "further_charges_may_be_stable": true, "transition_levels": [{"charges": "+2/+1", "above_valence_band_eV": 0.65, "below_conduction_band_eV": 4.81}, {"charges": "+1/-1", "above_valence_band_eV": null, "below_conduction_band_eV": null}, {"charges": "-1/-2", "above_valence_band_eV": 2.4, "below_conduction_band_eV": 3.06, "kind": "hole localised at the defect"}], "formation_energy_with_fermi_level_at_valence_band_top_eV": {"+2": 2.77, "+1": 3.42, "0": 4.55, "-1": 5.28, "-2": 7.68}, "formation_energy_with_fermi_level_in_mid_gap_eV": 2.22, "growth_for_these_energies": {"favours_the_defect": "most", "chemical_potentials_from_elements_at_0_K_eV": {"Ca": -5.84}, "in_equilibrium_with": ["O₂ gas at 1000 K and 1 bar", "solid CaGeO₃ from the Materials Project"]}, "opposite_growth": {"chemical_potentials_from_elements_at_0_K_eV": {"Ca": -3.06}, "in_equilibrium_with": ["elemental Ge", "solid CaO from the Materials Project"], "adds_to_formation_energy_eV": 2.78}, "unpaired_electrons": {"+2": 0, "+1": 1, "-1": 1, "-2": 0}, "capture_of_a_carrier": {"charge_before": -1, "captures": "electron", "zero_phonon_line_eV": 3.06, "relaxation_energy_eV": 1.17, "mean_phonon_energy_meV": 57, "huang_rhys_factor": 20.7, "classical_barrier_to_nonradiative_capture_eV": 0.76, "emission_peak_if_radiative_eV": 1.89, "emission_width_at_300_K_eV": 0.68}}, "ground_state": {"method": "r²SCAN", "program": "our DFT code", "energy_above_hull_meV_per_atom": 0, "magnetic_order": "none"}, "notes_on_the_results": {"notes": ["Charges from +2 to −2 were calculated, in a supercell of 112 atoms whose images lie 12.5 Å apart. There, at one mean-value k-point, away from Γ, VASP relaxed 92 defect structures with PBEsol, and then, with r²SCAN, the best at each charge that the defect held. A relaxation stops, often at its first step in the second functional, once it is predicted to gain under 4 meV more in the first or 8 meV in the second, and that gain is counted. One that runs out of steps may have up to 50 meV left. The size correction (after Kumagai and Oba) uses a static permittivity of 7.6 to 8.1 by axis. Each of two sites of Ca had its own search through the charges. The numbers here are for the site Ca1, on which the defect costs least in r²SCAN, to within 0.1 eV, in mid-gap.", "Aligned by the mean electrostatic potential, HSE06's valence-band top lies 0.79 eV below r²SCAN's, and its conduction-band bottom 0.34 eV above r²SCAN's, whose gap is 4.33 eV with the supercell's settings. Unless it is said below, a deep level stays put while those edges move, so its depth changes by that edge's shift.", "With r²SCAN, VASP also relaxed the states that are stable or nearly so in a larger supercell, of 280 atoms whose images lie 16.9 Å apart, and corrected them likewise. That changed their energies by −0.06 eV at +2, −0.02 eV at +1, 0.00 eV at 0, 0.00 eV at −1 with the hole trapped and −0.03 eV at −2. The results include those changes, while the structures, the relaxation that follows a capture and any other state's energy are the first cell's. Counting from the valence-band top, the first cell alone gave (+2/+1) at 0.60 eV; (+1/−1) unsettled at 0.92 eV; (−1/−2) at 2.43 eV.", "The level (+1/−1) isn't settled, since if the localised hole comes out too deep, it comes out too near the valence band. The crossing (+1/−2) doesn't depend on that, and lies 1.42 eV above the valence-band top. At the level (−1/−2) the hole is localised on a single O (one with 2 Ca and 1 Ge neighbours). Its energy is taken from the orbital that it empties, in the distorted cell with that orbital filled, since r²SCAN would spread it out, and moves with the valence-band top from r²SCAN to HSE06.", "At a charge of −2, its 6 nearest O (at first 2.33 to 2.40 Å away) move by 0.1 to 0.3 Å outwards. At a charge of +1, with one unpaired electron and 67% of the atoms' spin on one O, one O atom nearby moves 2.5 Å, into the empty site, and then has 1 O at 1.38 Å. At a charge of +2, one O atom nearby moves 2.6 Å, into the empty site, and then has 2 O at 1.44 to 1.56 Å. At a charge of −1 the defect has the localised hole. 84% of its orbital is on one O, with 6% on another O nearby. The first O's bond to Ge, of 1.76 Å, lengthens by 0.08 Å, and its 2 bonds to Ca, of 2.25 to 2.34 Å, lengthen by between 0.17 and 0.20 Å.", "At a charge of −1 the defect can capture an electron from the conduction-band bottom, which frees 3.06 eV. The atoms then move, by 2.3 amu^½ Å in mass-weighted distance, and give 1.17 eV to phonons, so the emission peaks at 1.89 eV. Of that relaxation, 0.32 eV is the correction for the cell's size, mostly for the ions' polarisation beyond it. The motion and its forces are only those within the cell. By the forces that set off that motion, the phonons' mean energy is 57 meV, and so the Huang–Rhys factor is 21. That makes the band 0.61 eV wide at half its height in the cold, and 0.68 eV at 300 K. The two states' parabolas cross 0.76 eV up, which is the classical barrier to capture without light. Any error in HSE06's gap passes into these energies. Stiff modes rule the phonons' mean energy, so the Huang–Rhys factor is a lower bound. In our tests in GaN, this method's emission peaks were 0.15 to 0.9 eV too low.", "The levels on the other site are only for information, and are from r²SCAN's energies in the first supercell, counted from HSE06's valence-band top. On Ca2 it costs 1.19 eV more in mid-gap, and has (+3/+2) at 0.78 eV; (+2/−1) unsettled at 1.05 eV; (−1/−2) at 2.42 eV. Another site is within 0.1 eV of the cheapest somewhere in the gap, and its deepest level may differ from the reported site's by over 0.25 eV, so the real crystal may have both sites' levels. So a lower state on another site may have been missed.", "By this method a hole also traps itself in the perfect crystal, by 0.78 eV, so no more than the rest of its depth binds it to the defect.", "These numbers aren't settled, and are only for information. Counted from the valence-band top, the runs put the level (+1/−1) at 0.93 eV.", "O₂ is taken as no richer than at 1000 K and 1 bar, and all else is at 0 K. With the Fermi level less than 1.62 eV below the conduction-band bottom its energy is below zero, so it would form until it had pushed the Fermi level back.", "The level (+2/+1) lies inside r²SCAN's own valence band, and would leave the gap if it moved with that edge to HSE06's. By this method, the last hole at a charge of +2 is bound hardly more deeply, if at all, than one that traps itself in the perfect crystal, which gains 0.78 eV with its self-interaction avoided. So it may belong or pass to the host, and that charge may not be stable. Only the nearest neighbours are listed, so longer bonds may be left out. An element's sites are numbered in the order in which the structure lists them. HSE06 often makes so wide a gap too narrow, by a few tenths of an eV or, in the widest, by over 2 eV, so levels may lie further from one edge or both than is given, and one just inside the true gap may be missed. The edges' error also passes into the formation energies of charged states, and of those with a shallow or localised carrier.", "The remaining notes are on the crystal's structure and ground state.", "Learned potentials relaxed some other structures of this formula and put them higher, and DFT didn't calculate them, so one may still be lower."]}, "run_times": {"this_property": ["Our DFT code, r²SCAN single point (28 atoms, 24 k-points): 15 s on 4 vCPUs (AMD EPYC).", "Our DFT code, HSE06 single point with band energies (28 atoms, 18 k-points, bands at 6 k-points): 3.6 min on 16 vCPUs (AMD EPYC).", "Our DFT code, r²SCAN single point with band energies (28 atoms, 64 k-points, bands at 4 k-points): 23 s on 16 vCPUs (AMD EPYC).", "Our DFT code, r²SCAN DFPT Γ-point phonons, permittivity and Born charges with their ground state (28 atoms, 24 k-points, further k-points of its own for the field's response): 71 s on 16 vCPUs (AMD EPYC).", "pydefect, finite-size charge corrections, 103 runs: 2 to 5 s each on 4 vCPUs, summing to 4.4 min.", "Its runs, timed or not, include those on the perfect crystal, and any on an element, but not those behind its hull of competing phases."]}}